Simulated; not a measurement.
{"formula": "Cu2WS4", "space_group": "I-42m", "property": "point defect", "of": {"defect": "interstitial S"}, "method": {"name": "HSE06 supercell at one k-point, with the atoms held where r²SCAN+rVV10 left them after a search in PBEsol, and corrected for its size", "program": "VASP 6.6.1, with our DFT code for the band gap and the permittivities, and pydefect 0.10.1 for the correction"}, "notes": ["Charges from +2 to −2 were calculated, in a supercell of 56 atoms whose images lie 10.8 Å apart. There, at one mean-value k-point, away from Γ, VASP relaxed 17 defect structures with PBEsol, and then, with r²SCAN+rVV10, the best at each charge that the defect held. A relaxation stops, often at its first step in the second functional, once it is predicted to gain under 4 meV more in the first or 8 meV in the second, and that gain is counted. One that runs out of steps may have up to 50 meV left. The size correction (after Kumagai and Oba) uses a static permittivity of 5.0 to 7.5 by axis.", "Each charge's spin was chosen at a k-point that splits degenerate levels, and in PBEsol unless another came close there, so a higher one may be the true one. Only its likeliest places were calculated, so a lower one may have been missed. Only the nearest neighbours are listed, so longer bonds may be left out.", "The remaining notes are on the crystal's structure and ground state.", "r²SCAN+rVV10 puts Cu's and Ag's filled d levels too high, so such a compound's gap is typically 0.6 to 1.1 eV too narrow, and can close."], "caution": "Some of these results are doubtful; see the notes after them.", "values": {"host_band_gap_eV": 2.33, "stable_charges": [1, 0], "transition_levels": [{"charges": "+1/0", "above_valence_band_eV": 0.23, "below_conduction_band_eV": 2.1}]}, "structure": {"cell": {"a": 5.393, "c": 10.119}, "sites": [["Cu", "4c", 0, 0.5, 0], ["W", "2a", 0, 0, 0], ["S", "8i", 0.239, 0.239, 0.1274]], "relaxed_in": "r²SCAN+rVV10", "starting_structure": "a measured one from the Crystallography Open Database"}, "ground_state": {"method": "r²SCAN+rVV10", "program": "our DFT code", "energy_above_hull_meV_per_atom": 39, "magnetic_order": "none"}, "repeats": [{"of": "the study of a defect in HSE06", "report": ["Our DFT code repeated one HSE06 run for each charge that counts, on the structure that was picked from VASP's runs, with its own PAW files. Counting from the valence-band top, it has (+1/0) at 0.22 eV (0.23 eV). VASP's values are in brackets. The gap, the step from the supercell's k-point to the true valence-band top and the permittivity weren't repeated. Our DFT code's orbitals weren't examined, so VASP's runs decide which states count.", "VASP finds no acceptor level, and the states that our DFT code repeated give none."], "run_times": {"this_calculation": ["Our DFT code, HSE06 single point, 5 runs (1 k-point): from 52 s (57 atoms, charged cell) to 2.3 min (57 atoms, spin-polarised, charged cell) on 16 vCPUs (AMD EPYC), summing to 7.1 min.", "pydefect, finite-size charge corrections, 3 runs: 2 s each on 4 vCPUs (AMD EPYC), summing to 6 s.", "Our DFT code, r²SCAN+rVV10 single point with band energies (7 atoms, 147 k-points, bands at 26 k-points): 9 s on 4 vCPUs (AMD EPYC).", "Together these used 1.9 vCPU-hours."]}}], "notes_on_the_results": {"notes": ["VASP then ran HSE06 on four of the defect's structures and on the perfect cell, with the atoms held. Those are the states that were stable in r²SCAN or might become so, and the hybrid hasn't tested any other charge. The valence-band top is the perfect cell's highest level, moved by r²SCAN's step from its k-point to the true top, and the gap of 2.3 eV is HSE06's by our DFT code. These values leave out spin–orbit coupling, which narrows the ground state's gap by 0.02 eV.", "As the Fermi level rises through the gap, the defect's charge goes from +1 to 0. (+1/0) lies 0.23 eV above the valence-band top and 2.10 eV below the conduction-band bottom. No negative state was found to be stable in the gap (though the crossing (0/−1) lies only 0.06 eV inside the conduction band).", "Counting from the valence-band top, the study from r²SCAN+rVV10's energies, in the same gap, has (+1/0) at 0.48 eV; (0/−1) at 2.32 eV.", "At a charge of 0, it has 1 S at 2.07 Å and 1 W at 2.37 Å, and one S atom has moved 1.1 Å away from it. At a charge of +1, with one unpaired electron and 42% of the atoms' spin on two S, it has 1 S at 2.04 Å and 1 W at 2.38 Å, and one S atom has moved 1.1 Å away from it.", "At a charge of +1, HSE06 leaves a force of 0.7 eV/Å, net of any in the perfect cell, on an atom, so that state might gain up to some tenths of an eV by relaxing."], "on_the_method": {"known_error": "This sort of defect wasn't checked systematically, but donors' levels deeper than 0.1 eV were 0.3 eV from measured ones on average, and anion vacancies' 0.5 eV."}}, "run_times": {"this_property": ["Our DFT code, r²SCAN single point, 2 runs (7 atoms): 7 s (75 k-points) and 10 s (245 k-points) on 4 vCPUs (AMD EPYC).", "Our DFT code, r²SCAN single point with band energies, 3 runs (7 atoms, 75 k-points): from 9 s (bands at 12 k-points) to 14 s (bands at 63 k-points) on 4 vCPUs (AMD EPYC), summing to 34 s.", "Our DFT code, HSE06 single point with band energies (7 atoms, 75 k-points, bands at 5 k-points): 45 s on 16 vCPUs (AMD EPYC).", "Our DFT code, r²SCAN single point with band energies (7 atoms, 147 k-points, bands at 4 k-points): 9 s on 4 vCPUs (AMD EPYC).", "Our DFT code, r²SCAN DFPT Γ-point phonons, permittivity and Born charges with their ground state (7 atoms, 5×5×5 k-mesh, further k-points of its own for the field's response): 22 s on 16 vCPUs (AMD EPYC).", "pydefect, finite-size charge corrections, 19 runs: 2 to 3 s each on 4 vCPUs (AMD EPYC), summing to 44 s.", "Its runs, timed or not, include those on the perfect crystal, and the semilocal search for the defect's structures."]}}